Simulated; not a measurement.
{"formula": "Ca2MgGe2O7", "space_group": "P-42_1m", "property": "orbital make-up of the electronic states", "method": {"name": "r²SCAN, with Löwdin's projections of the states", "program": "our DFT code", "known_error": "In our tests on 61 crystals, our DFT code and VASP agreed within 0.05 eV on a centre and 1 point on a share nine times in ten, but another choice of orbitals often changes a share by 10 to 60% of itself, and typically moves a centre by 0.1 eV, or by 0.3 for an early metal's d and 0.7 for a metal's p."}, "notes": ["Our DFT code projects the states on free atoms' orbitals, made orthogonal by Löwdin's method, and our own script averages over energy, so counts and shares are approximate.", "A shell's centre is the mean energy of the middle 80% of its filled states, over all its element's atoms, and its marks are the means around their 10% and 90% points. Its count includes its share of the bonds, so a formally empty shell has one too.", "What a shell has below the lowest energy that is counted, as in the 2s bands of N, O and F, is left out, so its count can be short.", "Energies are from the valence-band top, and states are counted down to −12 eV, or −17 for Ge 4s. A shell may have gaps between its marks, so its centre is a mean and needn't be a level. Weight in a distant band can pull a mark far out, and the centre too.", "The shares of the highest filled and the lowest empty state are means over any states that are degenerate with them. Those within 0.3 eV can differ, since a flatter band nearby can outweigh that state.", "The empty d shell of Ca is projected on for the shares, and not for the counts.", "The d shell of Ca is wide enough to take in part of the neighbours' states, so its weight in the filled states can be too high.", "The remaining notes are on the crystal's structure and ground state.", "The gap in r²SCAN is typically 20 to 30% too narrow, by our tests."], "caution": "Some of these results are doubtful; see the notes after them.", "values": {"filled_shells": {"Ge 4s": {"electrons_per_atom": 0.5, "centre_eV": -6.14, "lower_mark_eV": -8.0, "upper_mark_eV": -4.5}, "Ge 4p": {"electrons_per_atom": 1.0, "centre_eV": -3.23, "lower_mark_eV": -4.6, "upper_mark_eV": -1.8}, "O 2p": {"electrons_per_atom": 5.2, "centre_eV": -1.57, "lower_mark_eV": -4.3, "upper_mark_eV": -0.3}}, "shares_within_0.3_eV_of_the_valence_band_top_percent": {"O 2p": 96, "Ca 3d": 2, "the rest": 2}, "shares_within_0.3_eV_of_the_conduction_band_bottom_percent": {"O 2p": 13, "Ge 4s": 11, "Ca 3d": 4, "Ge 4p": 1, "the rest": 71}, "shares_of_the_highest_filled_state_percent": {"O 2p": 97, "Ca 3d": 2, "the rest": 1}, "shares_of_the_lowest_empty_state_percent": {"Ge 4s": 10, "O 2p": 10, "Ca 3d": 3, "Ge 4p": 1, "the rest": 75}}, "structure": {"cell": {"a": 7.982, "c": 5.143}, "sites": [["Ca", "4e", 0.1664, 0.6664, 0.4896], ["Mg", "2a", 0, 0, 0], ["Ge", "4e", 0.3554, 0.8554, 0.0595], ["O", "2c", 0, 0.5, 0.7952], ["O", "4e", 0.3605, 0.8605, 0.7246], ["O", "8f", 0.0864, 0.1726, 0.7775]], "relaxed_in": "r²SCAN", "starting_structure": "a calculated one from the Open Quantum Materials Database"}, "ground_state": {"method": "r²SCAN", "program": "our DFT code", "energy_above_hull_meV_per_atom": 54, "magnetic_order": "none"}, "notes_on_the_results": {"notes": ["The rest of the states lies in shells that aren't named, such as most elements' outer s, or in no orbital, as between the atoms. At the conduction-band bottom it is so large that the named shells are a poor description. Most metals' empty p shells aren't projected on, so their neighbours' counts and shares take in part of that weight."]}, "run_times": {"this_property": ["Our DFT code, r²SCAN single point with density of states, 2 runs (24 atoms, 80 k-points, 539-point k-mesh for the density of states): 40 to 44 s each on 16 vCPUs (AMD EPYC).", "Of these, the runs added for the analysis of the shells (methods run: r²SCAN) used 11 vCPU-minutes.", "Of these, the runs added for the analysis of the band edges (methods run: r²SCAN) used 12 vCPU-minutes.", "A calculation may also rest on runs that weren't added for it."]}}